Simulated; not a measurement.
{"formula": "K2LaNb6Cl18", "space_group": "R-3", "property": "refractive index and optical absorption", "method": {"name": "r²SCAN by independent particles, moved to HSE06's gap, without excitons, local fields, phonons or spin–orbit coupling", "program": "dft", "known_error": "We have no test on magnets, and in our tests on 54 other crystals with direct gaps over 1.2 eV, it missed the refractive index measured below the gap by 3% on average."}, "notes": ["The onsets share the error of HSE06's gap. We have no test on such magnets, and in our tests on 44 magnetic insulators of 3d metals HSE06 missed the measured gap by 0.7 eV on average.", "Coordinates of k are in the reciprocal axes of the conventional cell.", "The remaining notes are on the crystal's structure and ground state.", "r²SCAN can choose the wrong magnetic order, or give one to a crystal that really has none."], "caution": "Some of these results are doubtful; see the notes after them.", "structure": {"cell": {"a": 9.442, "c": 25.891}, "sites": [["K", "6c", 0, 0, 0.2799], ["La", "3a", 0, 0, 0], ["Nb", "18f", 0.0351, 0.1956, 0.5438], ["Cl", "18f", 0.0382, 0.2621, 0.9384], ["Cl", "18f", 0.0408, 0.226, 0.3909], ["Cl", "18f", 0.0624, 0.2458, 0.1672]], "relaxed_in": "r²SCAN", "starting_structure": "a guess, made by putting other elements into another crystal's structure, and relaxing or resizing it with learned potentials"}, "values": {"refractive_index_at_long_wavelengths": 2.45, "electronic_permittivity": 6.01, "refractive_index_at_589_nm": 2.04, "refractive_index_at_589_nm_by_polarisation": {"across c": 1.06, "along c": 4.0}, "birefringence_at_long_wavelengths": 0.086, "birefringence_at_589_nm": 2.948, "abbe_number": null, "onset_of_direct_absorption_at_1_per_μm_eV": 0.94, "onset_above_band_gap_eV": 0.05, "onset_of_direct_absorption_at_10_per_μm_eV": 1.81, "direct_absorption_at_589_nm_per_μm": 5.9, "efficiency_of_an_ideal_solar_cell_0.5_μm_thick_by_direct_absorption_percent": 14.8}, "ground_state": {"method": "r²SCAN", "program": "dft", "energy_above_hull_meV_per_atom": 12, "magnetic_order": "ferromagnetic", "kind_of_order_is_decided_in_this_method": false}, "notes_on_the_results": {"notes": ["Every transition is moved up by 0.54 eV, which makes the least direct gap 0.94 eV, as in HSE06. The band gap in HSE06 is 0.89 eV, and without a phonon or the flip of a spin nothing is absorbed between the two.", "The transition across r²SCAN's least direct gap, at the zone-boundary point k = (0.5, 0, 0.5), is weak: its Kane energy 2|p|²/m is 0.02 eV, as a mean over polarisations (0.03 across c and 0.00 along c). The first transition at that point whose mean Kane energy is 1 eV or more lies 2.39 eV higher.", "Up to 8 eV, the mean ε₂, smoothed by 0.1 eV, has 5 peaks, of which the lowest in energy and the most prominent are 1.2 at 1.0 eV, 7.0 at 1.9 eV, 5.7 at 3.4 eV and 8.7 at 5.0 eV.", "Light of 589 nm lies above the direct gap, so the index there is the real part of a complex one, which we haven't tested and which can change fast with the wavelength. The mean index doesn't rise from 656 nm to 486, where it is 3.08 and 2.23, so it has no Abbe number.", "The mean indices, the absorption, its onsets and the efficiency are from n and k averaged over the three principal polarisations, whose permittivities are the eigenvalues of the complex tensor. The electronic permittivity is the mean of those eigenvalues in the static limit, and so needn't be the mean index squared. At 589 nm the three polarisations have indices of 1.06, 1.06 and 4.00, and coefficients 4πk/λ of 1.9, 1.9 and 14 per μm. Where the polarisations differ much, a real film or powder can be far from their mean, depending on its grains' size and orientation.", "Sunlight (AM1.5G) offers 52.1 mA/cm² above the band gap of 0.89 eV, of which a film 500 nm thick on a mirror, with no reflection at its front, absorbs 27.6. With only the radiative loss of a perfect absorber with that gap, a film's efficiency would be 14.8%. That is as uncertain as the absorption near the edge.", "The shift exceeds the gap that it corrects, so the strength of the absorption near the edge is uncertain. Where that absorption is strong, the index is uncertain too, even at long wavelengths. In a magnet one shift for all transitions is crude, and those within an ion's own shell, which colour many such crystals, are missing. r²SCAN misplaces the f levels of La, so the transitions from or to them are unreliable.", "The remaining notes are on the crystal's structure and ground state.", "In r²SCAN, a gap as narrow as this crystal's is often half the real one, or less."]}, "run_times": {"this_property": ["HSE06 single point with band energies (27 atoms, 16 k-points, bands at 3 k-points, spin-polarised): 2.5 min on 16 vCPUs (Intel Xeon).", "PBEsol+U single point (27 atoms, 9 k-points, spin-polarised): 50 s on 4 vCPUs (Intel Xeon).", "HSE06 single point (27 atoms, 16 k-points, spin-polarised): 51 s on 16 vCPUs (Intel Xeon).", "r²SCAN single point with independent-particle optics (27 atoms, 4×4×4 k-mesh, 281 bands, k·p interpolation between the k-points, spin-polarised): 1.9 min on 16 vCPUs (Intel Xeon).", "r²SCAN single point with independent-particle optics (27 atoms, 4×4×4 k-mesh, 1 k-point for the optics, 76 empty bands, spin-polarised): 47 s on 16 vCPUs (Intel Xeon).", "Together these used 1.7 vCPU-hours."]}}